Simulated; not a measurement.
{"formula": "K2UTcO6", "space_group": "Fm-3m", "property": "effective masses", "method": {"name": "r²SCAN without spin–orbit coupling or phonons, as the bare bands' conductivity masses, averaged over each edge's carriers at 300 K", "program": "The DFT code and BoltzTraP2 26.3.1"}, "notes": ["The distance to the next band is the least at one k-point, among the states within 0.1 eV of the edge.", "The masses are averaged over magnetic domains.", "The moments are held in their order, which a real crystal may have lost at 300 K. Another order, even of nearly the same energy, can halve or double a heavy mass.", "Values are capped at 50 mₑ. A heavier mass is only rough, and the interpolation's noise can make it far too light.", "In reality an actinide's 5f bands are much changed by spin–orbit coupling and by correlation, which are left out, so the figures for any edge that is made of them are only a rough guide.", "The remaining notes are on the crystal's structure and ground state.", "With spin–orbit coupling a gap in r²SCAN is usually too narrow, so it needn't be nearer the real one than the gap without.", "r²SCAN can choose the wrong magnetic order, or give one to a crystal that really has none."], "caution": "Some of these results are doubtful; see the notes after them.", "structure": {"cell": {"a": 8.191}, "sites": [["K", "8c", 0.25, 0.25, 0.25], ["U", "4a", 0, 0, 0], ["Tc", "4b", 0.5, 0.5, 0.5], ["O", "24e", 0.2551, 0, 0]], "relaxed_in": "r²SCAN", "starting_structure": "a calculated one from the Alexandria database"}, "values": {"electron_mass_mₑ": "over 50", "electron_density_of_states_mass_mₑ": 46, "effective_density_of_conduction_states_at_300_K_per_cm3": 7.9e+21, "distance_to_the_next_conduction_band_of_its_spin_eV": 0.0, "hole_mass_mₑ": 0.98, "hole_density_of_states_mass_mₑ": 2.2, "effective_density_of_valence_states_at_300_K_per_cm3": 8e+19, "distance_to_the_next_valence_band_of_its_spin_eV": 0.5}, "ground_state": {"method": "r²SCAN", "program": "dft", "energy_above_hull_meV_per_atom": 0, "magnetic_order": "antiferromagnetic"}, "notes_on_the_results": {"notes": ["Electrons: 460 mₑ in all directions. Their density-of-states mass, with all bands and valleys, is 46.3 mₑ. At the edge's own wavevector, the next band of its spin lies 0.02 eV higher. Among the states within 0.1 eV of the edge, that vertical distance falls to zero.", "The gap of these bands, 0.62 eV, is well under HSE06's, 1.85, so their edges may be other states than the real ones, or have other shapes.", "The magnetic cell is twice as large as the crystal's primitive cell. That folds the bands, so the next band can be the same one, brought from another wavevector.", "The remaining notes are on the crystal's structure and ground state.", "Without a U, the gap in r²SCAN of a compound with moments on an open d shell can be several times too narrow."], "on_the_method": {"known_error": "We have no test on magnets or on bands as narrow as its electrons', whose masses depend strongly on the functional, and whose real carriers often hop as small polarons."}}, "run_times": {"this_property": ["r²SCAN single point with band energies, 5 runs (20 atoms, 150 k-points, spin-polarised): from 14 s (bands at 135 k-points) to 1.7 min (bands at 320 k-points) on 16 vCPUs, summing to 3.6 min.", "BoltzTraP2, band interpolation and Boltzmann transport (20 atoms, 12 bands, 328 irreducible k-points): 6 s on 4 vCPUs (AMD EPYC).", "Together these used 59 vCPU-minutes."]}}